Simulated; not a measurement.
{"formula": "DyCuPb", "space_group": "P6_3mc", "property": "electron–phonon coupling and superconductivity", "method": {"name": "Harmonic phonons and their coupling to the electrons by linear response in r²SCAN, without spin–orbit coupling, and then the isotropic Eliashberg equations, with an assumed μ* of 0.13, the conventional value (arXiv:cond-mat/9604124), which we take at the phonons' root mean square energy", "program": "our DFT code", "known_error": "In our tests on 39 superconductors it gave 0.3 to 5.5 times the measured transition temperature, and typically 1.3 times, on 20 its λ was typically 1.5 times the value inferred from experiment, and a few metals that hardly superconduct, or don't, got transitions of up to 12 K, but no crystal in those tests has 4f moments."}, "notes": ["The mesh of phonons stands for a supercell 14 Å wide. The electrons' smearing of 0.4 eV, with which the phonons were calculated, can hide a weak charge-density wave. For the sums over the Fermi surface, the phonons and their coupling were interpolated onto a much denser mesh.", "With an eighth of the points on the mesh for the Fermi surface, λ comes out within 1%. The full mesh's density of states is within 3% of the converged one. The phonons' own mesh wasn't refined. At q = (0.5, 0, 0) and q = (0.5, 0, 0.5) in the reciprocal axes of the cell that is given, where a distortion would double the primitive cell, the phonons are merely interpolated, so an instability there could be missed.", "The 4f moments of Dy, which would break the pairs and could remove any transition, are left out. Spin–orbit coupling is left out, which may matter with Pb.", "A transition temperature of zero means that none was found down to 0.1 K.", "The remaining notes are on the crystal's structure and ground state.", "A real form can lie above another if it is made at high pressure or temperature. DFT can also misrank two forms, as r²SCAN puts rutile above anatase, and hcp Co above bcc.", "Dy is calculated as trivalent, with its 4f electrons held in the core, so their moment and levels are left out. Its PAW file is pslibrary's, regenerated with an added f projector that was set by agreement with VASP.", "The ground state's values with spin–orbit coupling are our DFT code's without it, plus the changes that VASP finds in r²SCAN, since our DFT code can't add it with our PAW files that hold 4f electrons in the core."], "structure": {"cell": {"a": 4.567, "c": 7.367}, "sites": [["Dy", "2a", 0, 0, 0], ["Cu", "2b", "1/3", "2/3", 0.1693], ["Pb", "2b", "1/3", "2/3", 0.7697]], "relaxed_in": "r²SCAN", "starting_structure": "a calculated one from the Materials Project"}, "values": {"electron_phonon_coupling_lambda": 0.08, "lambda_by_the_element_that_moves": {"Dy": 0.03, "Cu": 0.02, "Pb": 0.03}, "three_lowest_branches_share_of_lambda_percent": 20, "most_strongly_coupled_share_of_the_zone_that_gives_half_of_lambda_percent": 19, "superconducting_temperature_without_4f_moments_K": 0.0, "superconducting_temperature_at_other_mu_star_without_4f_moments_K": {"0.10": 0, "0.16": 0}, "superconducting_temperature_anisotropic_without_4f_moments_K": 0.0, "sommerfeld_coefficient_with_phonon_enhancement_mJ_per_K2_per_mol_of_formula_units": 0.91, "states_of_both_spins_at_fermi_level_per_eV_per_atom": 0.12, "plasma_energy_eV": 2.0, "root_mean_square_fermi_speed_1e6_m_per_s": 0.54, "coupling_weighted_logarithmic_mean_phonon_energy_meV": 11, "coupling_weighted_root_mean_square_phonon_energy_meV": 13, "lambda_times_mean_square_phonon_energy_meV2": 13, "phonon_energy_below_which_half_of_lambda_lies_meV": 12, "highest_phonon_energy_meV": 21}, "ground_state": {"method": "r²SCAN", "program": "our DFT code", "energy_above_hull_meV_per_atom": 27, "magnetic_order_without_4f_moments": "none"}, "notes_on_the_results": {"notes": ["The remaining notes are on the crystal's structure and ground state.", "The crystal lies 27 meV per atom above another structure of this formula, one built by analogy with a form of DyAuPb, in space group F-43m."]}, "run_times": {"this_property": ["Our DFT code, r²SCAN single point, 2 runs (6 atoms): 5 s (75 k-points) and 17 s (847 k-points) on 4 vCPUs (Intel Xeon).", "Our DFT code, r²SCAN relaxation (6 atoms, 320 k-points, 2 steps): 11 s on 4 vCPUs (Intel Xeon).", "Our DFT code, r²SCAN DFPT electron–phonon coupling with its ground state, Boltzmann resistivity and Eliashberg equations (6 atoms, 144 k-points, 18-point q-mesh, 3,888-point fine k- and q-mesh): 19 min on 16 vCPUs (Intel Xeon).", "Together these used 5.2 vCPU-hours."]}}